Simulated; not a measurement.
{"formula": "Tb8CoGa3", "space_group": "P6_3mc", "property": "magnetic ground state among collinear orders", "method": {"name": "r²SCAN", "program": "our DFT code", "known_error": "On insulators without a U in our tests, it told rightly whether a magnet has a net moment or is an antiferromagnet in 124 of 135, missed measured ordered moments by 0.4 μB on average, and gave an order to 9 of 22 that really have none. Its competing phases and elements may have used one too. Put on one zero, their energies agreed within 0.13 meV per atom in nine of ten, but about one magnetic run in fifty ended in another state."}, "notes": ["The moments are spins alone, and a site's is that within a sphere whose radius is about 0.4 of its atom's shortest bond.", "A label such as Tb2 counts that element's sites, in the structure's order.", "Tb is calculated as trivalent, with its 4f electrons held in the core, so their moment and levels are left out. Its PAW file is pslibrary's, regenerated with an added f projector that was set by agreement with VASP."], "caution": "Some of these results are doubtful; see the notes after them.", "structure": {"cell": {"a": 10.008, "c": 6.937}, "sites": [["Tb", "2a", 0, 0, 0], ["Tb", "2b", "1/3", "2/3", 0.0994], ["Tb", "6c", 0.1722, 0.8278, 0.7802], ["Tb", "6c", 0.4631, 0.5369, 0.4802], ["Co", "2b", "1/3", "2/3", 0.7132], ["Ga", "6c", 0.1639, 0.8361, 0.2294]], "relaxed_in": "r²SCAN", "starting_structure": "a calculated one from the Materials Project"}, "values": {"magnetic_order_without_4f_moments": "antiferromagnetic", "kind_of_order_is_decided_in_this_method": false, "net_moment_without_4f_moments_μB_per_formula_unit": 0.0, "site_moments_without_4f_moments_μB": {"Tb2": [0.04, -0.04], "Tb3": [0.03, -0.03], "Tb4": [0.03, -0.03], "Co": [0.67, -0.67]}, "list_of_orders": [{"order": "the ground state's order (spins opposed in half of the Co–Co pairs at 6.74 Å)", "energy_meV_per_magnetic_atom": -3.1}, {"order": "spins opposed in all of the Co–Co pairs at 6.74 Å", "energy_meV_per_magnetic_atom": -1.4}, {"order": "spins opposed in 2/3 of the Co–Co pairs at 6.74 Å", "energy_meV_per_magnetic_atom": -0.8}, {"order": "parallel spins on Co", "energy_meV_per_magnetic_atom": 0}]}, "ground_state": {"method": "r²SCAN", "program": "our DFT code", "energy_above_hull_meV_per_atom": 0}, "notes_on_the_results": {"notes": ["By their coarse meshes of k-points, the list's energies can be several meV off.", "The magnetic order is undecided, since the lowest states are too close to rank with confidence. The values are for one of them. Spins are opposed in half of the Co–Co pairs at 6.74 Å and in all at 6.94 Å. The spins form (001) layers 3.5 Å apart, two up and two down. DFT often gives a metal weak moments, outside its 4f shells, that the real one lacks, so this one's may not be real.", "This is the lowest state found from six collinear starts. The list's distances and energies, per Co, are from rougher runs with fewer k-points, on the structure relaxed from parallel spins. With the full k-points, and relaxed only where that promised a gain, this state lies 2.9 meV per Co below the state whose large Co spins are parallel. Relaxing this order promised next to no gain, so its structure is the one to which the parallel start relaxed. The list leaves out further states, from +0.2 up.", "Calculated moments can open a gap as narrow as this crystal's in one that is really a metal, as r²SCAN's do in TaSe₂, though a real gap may also be wider."]}}